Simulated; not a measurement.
{"formula": "AlN", "crystal": "AlN", "space_group": "P6_3mc", "property": "how much a point defect lowers the lattice thermal conductivity", "of": {"defect": "Se on N's site", "site": "2b (0.3333, 0.6667, 0.3833)", "charge": -1, "unpaired_electrons": 0, "guest's_distance_from_that_site_in_r²SCAN_Å": 0.12, "masses_amu": {"Se": 79.0, "N": 14.0}, "1e20_per_cm3_as_percent_of_the_atoms": 0.1}, "series": ["Defects on N's site in AlN, at a charge of −1, as scatterers of heat", "Se on N's site in AlN, at each charge, as a scatterer of heat", "Se on N's site in different crystals, at a charge of −1, as a scatterer of heat"], "method": {"programs": "VASP 6.6.1 for the forces, phono3py 4.13 for three-phonon scattering and the Boltzmann equation, FourPhonon 1.3 for four-phonon scattering, and our own scripts for the sum over the three lowest branches, isotope scattering (by Tamura's formula), relaxations, force constants and T-matrix", "steps": ["The defect's spin and starting structure were taken from a separate search of ours in VASP, among several structures.", "It was relaxed in r²SCAN in supercells of 72 and 192 sites, and from r²SCAN's structure in HSE06 and in PBEsol in 72, each at that method's own lattice constants, in a uniform background charge. Since one k-point can distort a defect in the small supercell, r²SCAN relaxed it there with 3 symmetric ones, and the force that one alone then leaves was taken out of the other two methods' relaxations. Its distances and stretching constants are given for the large supercell in r²SCAN, and for the small one in the other two.", "In each of those, force constants were calculated for the guest and its first neighbours, and for any far-moved or spin-bearing atoms and their neighbours, by moves of ±0.02 Å, with symmetry used for equivalent atoms. In r²SCAN's small supercell that was done for the nearest 18 atoms, out to about the second neighbours, and every method takes the outer ones' part from there. HSE06 and PBEsol take the change from the small supercell to the large one from r²SCAN. Further out, to about 9 Å, the change in the force constants comes from the defect's strain and the pure crystal's third-order constants.", "Each phonon's rate of scattering is the T-matrix's, which holds to all orders for one defect in an endless crystal (after Mingo and others, 2010). It's averaged over the defect's orientations, multiplied by the concentration, and added to the phonon's other rates. A rate that is given for a frequency is a weighted mean over the phonons within about 12% of it, each scaled to it as the fourth power (or within about 20% and as the square, for the pure crystal's). So near a sharp resonance it can be far from the rate at that very frequency. Mass and bonds interfere, so their separate parts don't add up to the whole. A resonance here is a frequency at which one scattering channel's phase shift rises through an odd multiple of π/2, where that channel scatters as strongly as it can. It may be sharp or very broad, and is counted only if the shift goes on by at least 0.1π before it falls back. The shifts are found with the crystal's spectrum smoothed over about 0.2% of its highest frequency, so a resonance that needs a sharper feature of that spectrum, such as a flat band's edge, isn't counted. In 200 tests on coarser grids of frequencies and wavevectors, 96% gave the same result within 3%. In the others the lowest resonance moved by up to 60%, or was found on only one grid.", "The pure crystal was relaxed in each method, at 0 K and with no thermal expansion. HSE06's was relaxed in r²SCAN with the hybrid's change in the forces and stress added, as found in a supercell of 72 atoms.", "Its harmonic force constants come from moving each atom by ±0.02 Å, in r²SCAN in a supercell of 192 atoms. HSE06's and PBEsol's are those, plus the method's own difference from r²SCAN in 72 atoms. Each supercell has one k-point, away from Γ, and a cutoff of 420 eV. The dipoles' long-range part has VASP's Born charges in PBEsol, and the electronic permittivity in r²SCAN from our DFT code. It's multiplied by 1.01 in HSE06 and 0.92 in PBEsol, as fitted to their distant force constants.", "Its third- and fourth-order constants were fitted to the forces in small, randomly shaken supercells, in r²SCAN and in PBEsol. HSE06 has no fit of its own. It takes r²SCAN's, with the third order multiplied by 0.99, the ratio of the two methods' cubic forces in one shaken supercell.", "The conductivity is the lattice's alone, with three-phonon, four-phonon and natural isotope scattering, and is a mean over directions unless one is named. Relaxation times were summed over a mesh of 10,625 wavevectors, except in the three lowest branches, which our own script summed over 6,000 distinct ones that crowd towards Γ. There the three- and four-phonon rates are interpolated, with the three-phonon ones near Γ calculated on meshes two and four times as fine. For longer waves than were calculated, both are taken to fall as the square of the frequency. What the full solution of the Boltzmann equation adds to the relaxation times' result was taken from a mesh of 2,025 wavevectors, and the tunnelling between branches was added."], "known_error": "This method missed our pass mark against measurements at 300 K. For 11 impurities that give few free carriers, r²SCAN's added thermal resistivity is typically off by a factor of 1.6, either way, where the mark was 1.5. The worst three are off by 2.5 to 3, and the conductivity itself typically by 22%. Of 21 pairs of their samples that differ clearly, 15 are in the right order. A twelfth impurity gave no result. It's much worse for dopants that give free carriers. For five in Si, 3C-SiC and GaN, the measured added resistivity is typically four times r²SCAN's, and can be far more, probably because the carriers' own scattering is left out. So these values aren't those of a crystal with that many free carriers. The change in the force constants is cut off beyond the nearest atoms, in every method alike. Against r²SCAN's own forces for a frozen sound wave, on ten dopants, that put the bonds' part of the scattering off by about 10% in the middle of the acoustic band, and by a typical factor of 1.5 (2.7 at worst) at the lowest frequencies tested, either way. Against published calculations of 12 defects, r²SCAN's added resistivity is within 40% for nine. For three shallow dopants it's about two to four times smaller than theirs, which we haven't explained."}, "results": {"r²SCAN": {"mean_conductivity_at_300_K_without_free_carriers_W_per_m_K": {"pure": 339, "1e17 per cm³": 337, "1e18 per cm³": 323, "1e19 per cm³": 248, "1e20 per cm³": 110, "1e21 per cm³": 34.4}, "defects_per_cm3_that_lower_it_by": {"a tenth": 2.5e+18, "half": 3.6e+19}, "with_1e20_defects_per_cm3": {"fall_at_300_K_percent": 67, "added_thermal_resistivity_at_300_K_m_K_per_kW": 6.1, "conductivity_at_300_K_with_part_of_the_scattering_W_per_m_K": {"the change of mass alone": 155, "the change of the bonds alone": 168}, "other_conductivities_W_per_m_K": {"across c, at 300 K": {"pure": 347, "with_defects": 110}, "along c, at 300 K": {"pure": 324, "with_defects": 111}, "at 200 K": {"pure": 724, "with_defects": 152}, "at 400 K": {"pure": 219, "with_defects": 89.6}, "at 600 K": {"pure": 129, "with_defects": 67.0}, "with boundaries that limit free paths to 20 nm, at 300 K": {"pure": 36.8, "with_defects": 24.2}, "with boundaries that limit free paths to 100 nm, at 300 K": {"pure": 103, "with_defects": 43.7}, "with boundaries that limit free paths to 1000 nm, at 300 K": {"pure": 227, "with_defects": 67.2}}, "below_which_half_of_the_heat_is_carried_by_relaxation_times_at_300_K": {"frequency_THz": {"pure": 5.4}, "free_path_nm": {"pure": 280}}, "mean_scattering_rates_of_phonons_at_300_K_per_ns": {"2 THz": {"by_the_defects": 1.7, "by_their_mass_alone": 0.79, "by_their_bonds_alone": 0.51, "in_the_pure_crystal": 3.2}, "3 THz": {"by_the_defects": 16, "by_their_mass_alone": 5.5, "by_their_bonds_alone": 2.8, "in_the_pure_crystal": 7.0}, "4 THz": {"by_the_defects": 200, "by_their_mass_alone": 29, "by_their_bonds_alone": 10, "in_the_pure_crystal": 13}, "6 THz": {"by_the_defects": 150, "by_their_mass_alone": 200, "by_their_bonds_alone": 120, "in_the_pure_crystal": 32}, "8 THz": {"by_the_defects": 180, "by_their_mass_alone": 60, "by_their_bonds_alone": 170, "in_the_pure_crystal": 63}, "12 THz": {"by_the_defects": 190, "by_their_mass_alone": 88, "by_their_bonds_alone": 140, "in_the_pure_crystal": 150}}}, "lowest_resonance": {"frequency_THz": 4.3}, "the_guest's_neighbours": [{"to": "2 Al", "distance_Å": 2.27, "stretching_constant_eV_per_Å2": 10.8}, {"to": "1 Al", "distance_Å": 2.32, "stretching_constant_eV_per_Å2": 8.4}, {"to": "1 Al", "distance_Å": 2.41, "stretching_constant_eV_per_Å2": 5.3}], "N's_neighbours_in_the_pure_crystal": [{"to": "3 Al", "distance_Å": 1.89, "stretching_constant_eV_per_Å2": 9.0}, {"to": "1 Al", "distance_Å": 1.9, "stretching_constant_eV_per_Å2": 8.2}], "principal_stiffnesses_against_moving_that_atom_alone_eV_per_Å2": {"Se": [15.9, 19.2, 19.7], "N in the pure crystal": [21.3, 22.4, 22.4]}}, "HSE06": {"mean_conductivity_at_300_K_without_free_carriers_W_per_m_K": {"pure": 334, "1e17 per cm³": 333, "1e18 per cm³": 319, "1e19 per cm³": 245, "1e20 per cm³": 109, "1e21 per cm³": 34.0}, "defects_per_cm3_that_lower_it_by": {"a tenth": 2.5e+18, "half": 3.7e+19}, "with_1e20_defects_per_cm3": {"fall_at_300_K_percent": 67, "added_thermal_resistivity_at_300_K_m_K_per_kW": 6.2, "conductivity_at_300_K_with_part_of_the_scattering_W_per_m_K": {"the change of mass alone": 154, "the change of the bonds alone": 165}, "other_conductivities_W_per_m_K": {"across c, at 300 K": {"pure": 342, "with_defects": 109}, "along c, at 300 K": {"pure": 320, "with_defects": 110}, "at 200 K": {"pure": 712, "with_defects": 150}, "at 400 K": {"pure": 216, "with_defects": 88.9}, "at 600 K": {"pure": 127, "with_defects": 66.5}, "with boundaries that limit free paths to 20 nm, at 300 K": {"pure": 36.8, "with_defects": 24.2}, "with boundaries that limit free paths to 100 nm, at 300 K": {"pure": 102, "with_defects": 43.6}, "with boundaries that limit free paths to 1000 nm, at 300 K": {"pure": 224, "with_defects": 66.8}}, "below_which_half_of_the_heat_is_carried_by_relaxation_times_at_300_K": {"frequency_THz": {"pure": 5.3}, "free_path_nm": {"pure": 280}}, "mean_scattering_rates_of_phonons_at_300_K_per_ns": {"2 THz": {"by_the_defects": 1.7, "by_their_mass_alone": 0.82, "by_their_bonds_alone": 0.54, "in_the_pure_crystal": 3.3}, "3 THz": {"by_the_defects": 17, "by_their_mass_alone": 5.6, "by_their_bonds_alone": 2.9, "in_the_pure_crystal": 7.1}, "4 THz": {"by_the_defects": 220, "by_their_mass_alone": 30, "by_their_bonds_alone": 11, "in_the_pure_crystal": 14}, "6 THz": {"by_the_defects": 150, "by_their_mass_alone": 200, "by_their_bonds_alone": 130, "in_the_pure_crystal": 32}, "8 THz": {"by_the_defects": 180, "by_their_mass_alone": 60, "by_their_bonds_alone": 170, "in_the_pure_crystal": 65}, "12 THz": {"by_the_defects": 190, "by_their_mass_alone": 89, "by_their_bonds_alone": 140, "in_the_pure_crystal": 150}}}, "lowest_resonance": {"frequency_THz": 4.3}, "the_guest's_neighbours": [{"to": "2 Al", "distance_Å": 2.27, "stretching_constant_eV_per_Å2": 10.7}, {"to": "1 Al", "distance_Å": 2.32, "stretching_constant_eV_per_Å2": 8.3}, {"to": "1 Al", "distance_Å": 2.39, "stretching_constant_eV_per_Å2": 5.7}], "N's_neighbours_in_the_pure_crystal": [{"to": "3 Al", "distance_Å": 1.89, "stretching_constant_eV_per_Å2": 8.8}, {"to": "1 Al", "distance_Å": 1.9, "stretching_constant_eV_per_Å2": 7.9}], "principal_stiffnesses_against_moving_that_atom_alone_eV_per_Å2": {"Se": [15.8, 19.1, 19.5], "N in the pure crystal": [21.2, 22.4, 22.4]}}, "PBEsol": {"mean_conductivity_at_300_K_without_free_carriers_W_per_m_K": {"pure": 308, "1e17 per cm³": 307, "1e18 per cm³": 293, "1e19 per cm³": 225, "1e20 per cm³": 98.9, "1e21 per cm³": 30.5}, "defects_per_cm3_that_lower_it_by": {"a tenth": 2.4e+18, "half": 3.6e+19}, "with_1e20_defects_per_cm3": {"fall_at_300_K_percent": 68, "added_thermal_resistivity_at_300_K_m_K_per_kW": 6.9, "conductivity_at_300_K_with_part_of_the_scattering_W_per_m_K": {"the change of mass alone": 142, "the change of the bonds alone": 147}, "other_conductivities_W_per_m_K": {"across c, at 300 K": {"pure": 314, "with_defects": 98.0}, "along c, at 300 K": {"pure": 297, "with_defects": 101}, "at 200 K": {"pure": 644, "with_defects": 132}, "at 400 K": {"pure": 201, "with_defects": 81.2}, "at 600 K": {"pure": 118, "with_defects": 61.1}, "with boundaries that limit free paths to 20 nm, at 300 K": {"pure": 35.5, "with_defects": 23.4}, "with boundaries that limit free paths to 100 nm, at 300 K": {"pure": 97.6, "with_defects": 41.9}, "with boundaries that limit free paths to 1000 nm, at 300 K": {"pure": 211, "with_defects": 63.3}}, "below_which_half_of_the_heat_is_carried_by_relaxation_times_at_300_K": {"frequency_THz": {"pure": 5.2}, "free_path_nm": {"pure": 260}}, "mean_scattering_rates_of_phonons_at_300_K_per_ns": {"2 THz": {"by_the_defects": 2.2, "by_their_mass_alone": 0.96, "by_their_bonds_alone": 0.7, "in_the_pure_crystal": 3.7}, "3 THz": {"by_the_defects": 26, "by_their_mass_alone": 6.9, "by_their_bonds_alone": 3.9, "in_the_pure_crystal": 7.8}, "4 THz": {"by_the_defects": 330, "by_their_mass_alone": 40, "by_their_bonds_alone": 15, "in_the_pure_crystal": 15}, "6 THz": {"by_the_defects": 140, "by_their_mass_alone": 160, "by_their_bonds_alone": 160, "in_the_pure_crystal": 36}, "8 THz": {"by_the_defects": 190, "by_their_mass_alone": 61, "by_their_bonds_alone": 180, "in_the_pure_crystal": 70}, "12 THz": {"by_the_defects": 190, "by_their_mass_alone": 100, "by_their_bonds_alone": 120, "in_the_pure_crystal": 180}}}, "lowest_resonance": {"frequency_THz": 4.0}, "the_guest's_neighbours": [{"to": "2 Al", "distance_Å": 2.28, "stretching_constant_eV_per_Å2": 10.3}, {"to": "1 Al", "distance_Å": 2.33, "stretching_constant_eV_per_Å2": 7.8}, {"to": "1 Al", "distance_Å": 2.39, "stretching_constant_eV_per_Å2": 5.8}], "N's_neighbours_in_the_pure_crystal": [{"to": "3 Al", "distance_Å": 1.89, "stretching_constant_eV_per_Å2": 8.8}, {"to": "1 Al", "distance_Å": 1.9, "stretching_constant_eV_per_Å2": 7.9}], "principal_stiffnesses_against_moving_that_atom_alone_eV_per_Å2": {"Se": [14.9, 17.7, 18.0], "N in the pure crystal": [19.9, 21.1, 21.1]}}}, "agreement": "At 300 K, 1e20 of these defects per cm³ lower the mean conductivity by 67% in r²SCAN, 67% in HSE06 and 68% in PBEsol. So the methods agree closely on the added resistivity, whose largest value is 1.12 times the smallest. Beside that of the N that it replaces, the guest's mean stiffness is 17% lower in r²SCAN, 17% lower in HSE06 and 18% lower in PBEsol. In every method the changes of mass and of the bonds scatter about equally. The lowest resonance is at 4.3 THz in r²SCAN, 4.3 THz in HSE06 and 4.0 THz in PBEsol.", "structure": {"host": {"cell_in_Å": {"r²SCAN": {"a": 3.105, "c": 4.976}, "HSE06": {"a": 3.104, "c": 4.975}, "PBEsol": {"a": 3.113, "c": 4.982}}, "sites_in_r²SCAN": [["Al", "2b", 0.3333, 0.6667, 0.0017], ["N", "2b", 0.3333, 0.6667, 0.3833]], "starting_structure": "a measured one from the Crystallography Open Database"}, "the_guest's_place_in_r²SCAN_as_fractions_of_the_cell": [0.356, 0.712, 0.383], "nearby_atoms_in_r²SCAN_in_Å_from_the_guest_with_x_along_a_and_y_in_the_plane_of_a_and_b": [["Se", 0.0, 0.0, 0.0], ["Al", 1.81, -1.18, 0.7], ["Al", -1.81, -1.18, 0.7], ["Al", 0.0, -0.12, -2.31], ["Al", 0.0, 2.27, 0.79], ["N", -1.67, 2.56, -0.1], ["N", 1.67, 2.56, -0.1], ["Al", 0.0, -0.14, 3.09], ["N", 0.0, 1.66, 2.63], ["N", 0.0, 1.71, -2.61], ["N", -3.17, -0.15, 0.0], ["N", 3.17, -0.15, 0.0], ["N", 1.59, -1.05, 2.55], ["N", -1.59, -1.05, 2.55], ["N", 1.59, -1.05, -2.56], ["N", -1.59, -1.05, -2.56], ["N", 1.59, -2.88, 0.01], ["N", -1.59, -2.88, 0.0]]}, "notes": {"on all the methods": ["These values are for this defect alone, spread at random, with no clusters or precipitates. The higher concentrations may be far more than the crystal can dissolve.", "A charged defect comes with free carriers or with other defects that balance its charge, and their own scattering is left out, as is any heat that carriers conduct. For a shallow dopant, the free carriers can scatter more than the dopant does.", "The charge's pull on the ions is included only within the supercell. In 16 tests in r²SCAN, carrying it on to 11 Å by Coulomb's law typically raised the added resistivity by about 10% (from −4 to +21%), so it's probably a little low here, unless other charges screen that pull. The rates at the lowest frequencies typically rose by half, and at most nearly threefold, while some others fell. In 56 more tests it moved the lowest resonance by over 10% in about a tenth, and at most by a factor of two.", "Spin–orbit coupling is left out.", "In r²SCAN, the added resistivity at 1e20 per cm³ changes by 2.2% without the finest mesh of wavevectors, by relaxation times, and by 1.1% if the second neighbours' own force constants come from the strain alone.", "The pure crystal's own force constants and scattering rates were calculated once beforehand, in 203 core-hours, which the runs below leave out.", "VASP prints its BRMIX warning once in a charged cell's first, rough run, since that starts from neutral atoms' density. That one is harmless."]}, "run_times": ["r²SCAN relaxation in VASP, 2 runs (72 to 192 atoms): 563 to 1,531 s each on 32 vCPUs (AMD EPYC).", "r²SCAN relaxation in VASP (72 atoms): 50 s on 16 vCPUs (Intel Xeon).", "r²SCAN force constants in VASP (72 atoms): 2,408 s on 16 vCPUs (AMD EPYC).", "the change in the force constants, and the supercell's stability, 4 runs: 1 to 2 s each on 4 vCPUs (AMD EPYC).", "r²SCAN force constants in VASP, 4 runs (192 atoms): 1,436 to 3,173 s each on 32 vCPUs (AMD EPYC).", "the T-matrix, and the Boltzmann equation in phono3py, 3 runs: 203 to 359 s each on 16 vCPUs (AMD EPYC, Intel Xeon).", "the scattering's phase shifts, for any resonances, 3 runs: 61 to 73 s each on 16 vCPUs (AMD EPYC, Intel Xeon).", "HSE06 relaxation in VASP (72 atoms): 566 s on 16 vCPUs (AMD EPYC).", "HSE06 force constants in VASP, 2 runs (72 atoms): 1,893 to 2,288 s each on 16 vCPUs (AMD EPYC).", "PBEsol relaxation in VASP (72 atoms): 92 s on 16 vCPUs (AMD EPYC).", "PBEsol force constants in VASP (72 atoms): 602 s on 16 vCPUs (AMD EPYC)."]}